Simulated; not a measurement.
{"formula": "AgGeF6", "space_group": "P-1", "property": "band gap and magnetic moments under pressure", "method": {"name": "r²SCAN, from cells of slightly less and more volume with the shape and atoms relaxed, at 0 K", "program": "dft", "known_error": "In our tests of r²SCAN on nine mostly stiff crystals without moments, the gap's dE/d ln V was on average 1.0 eV from the measured one and its dE/dP 7 meV per GPa, though a soft crystal's error per GPa can be many times that, and those tests say nothing of a magnet's slopes."}, "notes": ["The remaining notes are on the crystal's structure and ground state.", "r²SCAN can choose the wrong magnetic order, or give one to a crystal that really has none."], "caution": "Some of these results are doubtful; see the notes after them.", "values": {"gap_slope_with_pressure_meV_per_GPa": null, "gap_slope_with_log_volume_eV": null, "least_direct_gap_slope_with_log_volume_eV": null, "log_moment_slope_with_log_volume": -0.03, "hydrostatic_bulk_modulus_GPa": 27.4}, "structure": {"cell": {"a": 4.942, "b": 5.149, "c": 5.339, "alpha": 65.15, "beta": 89.24, "gamma": 60.14}, "sites": [["Ag", "1a", 0, 0, 0], ["Ge", "1f", 0.5, 0, 0.5], ["F", "2i", 0.1286, 0.1491, 0.2681], ["F", "2i", 0.2654, 0.1597, 0.7273], ["F", "2i", 0.4513, 0.398, 0.2927]], "relaxed_in": "r²SCAN", "starting_structure": "a calculated one, made by putting other elements into a structure from the Materials Project or the Crystallography Open Database and relaxing it with the learned potential PET-OMat"}, "ground_state": {"method": "r²SCAN", "program": "dft", "energy_above_hull_meV_per_atom": 0, "band_gap_eV": 1.16, "magnetic_order": "antiferromagnetic"}, "notes_on_the_results": {"notes": ["With 2% less and more volume (steps of 0.02 in ln V), and the shape and atoms relaxed, in the same magnetic order, the pressure changes by +0.61 and −0.49 GPa, which is a bulk modulus of 27.4 GPa. Each 1% of volume changes a by 0.31%, b by 0.65% and c by 0.19%, and the angles too.", "The r²SCAN gap changes by −14 meV when squeezed and by +23 meV when stretched. Those make no single slope. The squeezed side alone gives a dE/d ln V of 0.70 eV and the stretched side 1.13, and neither counts as a result.", "The least direct gap changes by −15 meV when squeezed and by +23 meV when stretched. Those make no single slope. The squeezed side alone gives a dE/d ln V of 0.73 eV and the stretched side 1.17, and neither counts as a result.", "The integral of the spin density's size, which is 0.13 μB per atom, changes by +0.05% when squeezed and by −0.06% when stretched, so d ln m/d ln V is −0.03.", "The remaining notes are on the crystal's structure and ground state.", "Without a U, the gap in r²SCAN of a compound with moments on an open d shell can be several times too narrow."]}, "run_times": {"this_property": ["r²SCAN relaxation in a fixed cell, 11 runs (16 atoms, 210 k-points, spin-polarised): from 20 s (1 step) to 46 s (5 steps) on 16 vCPUs (AMD EPYC), summing to 5.8 min.", "r²SCAN single point with band energies, 3 runs (16 atoms, 210 k-points, bands at 97 k-points, spin-polarised): 20 to 23 s each on 16 vCPUs (AMD EPYC), summing to 64 s.", "Together these used 1.8 vCPU-hours."]}}